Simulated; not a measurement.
{"formula": "MgCd2ZnTe4", "space_group": "I-4", "property": "point defect", "of": {"defect": "N on Te's site"}, "method": {"name": "r²SCAN+rVV10 supercell at one k-point, searched from several starting structures in PBEsol, corrected for its size, and set against HSE06's band edges", "program": "VASP 6.6.1, with our DFT code for the band edges and the permittivity, and pydefect 0.10.1 for the correction", "known_error": "Twenty-four acceptors' levels were 0.26 eV from measured ones on average, and mostly too deep; formation energies were 0.5 eV off for Schottky and Frenkel pairs, nearly all in halides, and a like calculation of neutral oxygen vacancies was 0.8 eV off."}, "notes": ["Charges from +1 to −1 were calculated, in a supercell of 48 atoms whose images lie 11.9 Å apart. There, at one mean-value k-point, away from Γ, VASP relaxed eight defect structures with PBEsol, and then, with r²SCAN+rVV10, the best at each charge that the defect held. A relaxation stops, often at its first step in the second functional, once it is predicted to gain under 4 meV more in the first or 8 meV in the second, and that gain is counted. One that runs out of steps may have up to 50 meV left. The size correction (after Kumagai and Oba) uses a static permittivity of 9.5 to 9.6 by axis.", "N₂ is taken as no richer than at 1000 K and 1 bar, and all else is at 0 K.", "Only the nearest neighbours are listed, so longer bonds may be left out.", "The remaining notes are on the crystal's structure and ground state.", "The gap in r²SCAN+rVV10 is typically 20 to 30% too narrow, by our tests.", "With spin–orbit coupling a gap in r²SCAN+rVV10 is usually too narrow, so it needn't be nearer the real one than the gap without."], "values": {"host_band_gap_eV": 2.14, "stable_charges": [0, -1], "transition_levels": [{"charges": "0/-1", "above_valence_band_eV": 0.1, "below_conduction_band_eV": 2.04, "kind": "shallow acceptor"}], "formation_energy_with_fermi_level_at_valence_band_top_eV": {"+1": 3.25, "0": 3.13, "-1": 3.23}, "formation_energy_with_fermi_level_in_mid_gap_eV": 2.16, "growth_for_these_energies": {"favours_the_defect": "most", "chemical_potentials_from_elements_at_0_K_eV": {"N": -1.03, "Te": -1.03}, "in_equilibrium_with": ["the phases into which the crystal would decompose, in its place", "elemental Cd", "N₂ gas at 1000 K and 1 bar", "solid MgTe from the Materials Project", "solid ZnTe from the Materials Project"]}}, "structure": {"cell": {"a": 6.387, "c": 12.766}, "sites": [["Mg", "2a", 0, 0, 0], ["Cd", "2b", 0, 0, 0.5], ["Cd", "2c", 0, 0.5, 0.25], ["Zn", "2d", 0, 0.5, 0.75], ["Te", "8g", 0.2345, 0.2593, 0.8711]], "relaxed_in": "r²SCAN+rVV10", "starting_structure": "a calculated one from the Open Quantum Materials Database"}, "ground_state": {"method": "r²SCAN+rVV10", "program": "our DFT code", "energy_above_hull_meV_per_atom": 8, "magnetic_order": "none"}, "notes_on_the_results": {"notes": ["Aligned by the mean electrostatic potential, HSE06's valence-band top lies 0.25 eV below r²SCAN+rVV10's, and its conduction-band bottom 0.15 eV above r²SCAN+rVV10's, whose gap is 1.75 eV with the supercell's settings. These values leave out spin–orbit coupling, which narrows the ground state's gap by 0.26 eV. Unless it is said below, a deep level stays put while those edges move, so its depth changes by that edge's shift.", "The level (0/−1) is shallow: no deeper state of its hole was found by a search that began in PBEsol, and a hydrogen-like model with a calculated band mass of 0.69 free-electron masses binds it by roughly 0.1 eV. No positive state was found to be stable in the gap (though the crossing (+1/−1) lies only 0.01 eV inside the valence band).", "At a charge of −1, it has 1 Zn at 1.95 Å, 1 Mg at 2.03 Å and 2 Cd at 2.23 Å, where Te had 1 Zn at 2.64 Å, 1 Mg at 2.77 Å and 2 Cd at 2.82 Å, and one Zn atom has moved 0.7 Å towards the defect's site.", "At a charge of +1 it or the atoms near it can rearrange, but the best such structure that was found misses being stable by 0.11 eV where it comes nearest: it has 1 Zn at 1.99 Å, 1 Mg at 2.08 Å, 1 Te at 2.19 Å and 1 Cd at 2.28 Å, where Te had 1 Zn at 2.64 Å, 1 Mg at 2.77 Å and 2 Cd at 2.82 Å (of which 1 Cd is now 4.79 Å away), and lies 1.3 Å off the site, and one Te atom has moved 1.0 Å towards the defect's site.", "These energies put the crystal 8 meV per atom above its competing phases of other formulas, which is within the functional's error, so it is taken as level with them, which narrows the chemical potentials' range or fixes them."]}, "run_times": {"this_property": ["Our DFT code, r²SCAN single point, 2 runs (8 atoms): 14 s (128 k-points) and 20 s (32 k-points) on 4 vCPUs.", "Our DFT code, r²SCAN single point with band energies (8 atoms, 32 k-points, bands at 49 k-points): 5 s on 16 vCPUs (AMD EPYC).", "Our DFT code, r²SCAN single point with band energies, 2 runs (8 atoms): 6 s (75 k-points, bands at 4 k-points) and 12 s (32 k-points, bands at 13 k-points) on 4 vCPUs.", "Our DFT code, HSE06 single point with band energies (8 atoms, 32 k-points, bands at 1 k-point): 43 s on 16 vCPUs (Intel Xeon).", "Our DFT code, r²SCAN DFPT Γ-point phonons, permittivity and Born charges with their ground state (8 atoms, 75 k-points, 7×7×7 k-mesh for the density and further k-points of its own for the field's response): 3.4 min on 4 vCPUs (Intel Xeon 6975P-C).", "pydefect, finite-size charge corrections, 10 runs: 2 s each on 4 vCPUs (Intel Xeon), summing to 20 s.", "Its runs, timed or not, include those on the perfect crystal, and any on an element, but not those behind its hull of competing phases."]}}